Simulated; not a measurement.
{"formula": "Cu3ScS3", "space_group": "R-3", "property": "electric field gradients and quadrupole couplings", "method": {"name": "r²SCAN", "program": "dft", "known_error": "In our tests on 74 crystals, 83 quadrupole couplings of various elements lay typically 10% from the measured ones, and within 25% four times in five, though small ones can be far off."}, "notes": ["The gradients are for atoms at rest. Vzz is the tensor's principal value of largest size. A coupling is the size of eQVzz/h, for the isotope's tabulated quadrupole moment Q (Stone, IAEA, INDC(NDS)-0833, 2021).", "The remaining notes are on the crystal's structure and ground state.", "r²SCAN puts Cu's and Ag's filled d levels too high, so such a compound's gap is typically 0.6 to 1.1 eV too narrow, and can close."], "structure": {"cell": {"a": 6.534, "c": 18.449}, "sites": [["Cu", "18f", 0.0001, 0.335, 0.1239], ["Sc", "6c", 0, 0, 0.3337], ["S", "18f", 0.0014, 0.3388, 0.9204]], "relaxed_in": "r²SCAN", "starting_structure": "a calculated one from the Materials Project"}, "values": {"sites": {"Cu": {"Vzz_1e21_V_per_m2": 1.18, "asymmetry": 0.63, "Vzz_axis": "towards a neighbouring S", "isotope": "63Cu", "quadrupole_coupling_size_MHz": 6.28, "highest_NQR_line_MHz": 3.34}, "Sc": {"Vzz_1e21_V_per_m2": 0.68, "asymmetry": 0.0, "isotope": "45Sc", "quadrupole_coupling_size_MHz": 3.61, "highest_NQR_line_MHz": 0.774}, "S": {"Vzz_1e21_V_per_m2": 1.31, "asymmetry": 0.39, "isotope": "33S", "quadrupole_coupling_size_MHz": 2.19, "highest_NQR_line_MHz": 1.12}}}, "ground_state": {"method": "r²SCAN", "program": "dft", "energy_above_hull_meV_per_atom": 10, "magnetic_order": "none"}, "notes_on_the_results": {"notes": ["By Löwdin's projections, Cu's d orbitals hold 9.80 electrons, and dxy + dx²−y² − (dxz + dyz)/2 − dz² is +0.01, with z along the axis of Vzz. These counts move charge from anions to cations, so they compare only between sites with like neighbours, and to about 0.03 electron. A positive imbalance makes Vzz more positive, but uneven p orbitals, which aren't counted, often outweigh it."]}, "run_times": {"this_property": ["r²SCAN single point with electric field gradients (14 atoms, 196 k-points): 18 s on 4 vCPUs (AMD EPYC).", "r²SCAN single point (14 atoms, 196 k-points): 27 s on 4 vCPUs (AMD EPYC).", "Together these used 3.0 vCPU-minutes."]}}